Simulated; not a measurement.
{"formula": "Pt7Bi", "space_group": "Fm-3m", "property": "relaxed structure and formation energy", "method": {"name": "r²SCAN", "program": "dft", "known_error": "On alloys and other crystals with few anions or none in our tests, it missed measured formation enthalpies by 0.05 eV per atom and volumes by 1.5% on average. Its competing phases and elements may have used any of our builds. Put on one zero, their energies agreed within 0.13 meV per atom in nine of ten, but about one magnetic run in fifty ended in another state."}, "notes": ["A learned potential took the relaxation's first steps, and DFT finished it. No distortion of lower symmetry was looked for, except any that an order of spins or orbitals brings, so the crystal may be unstable against one.", "The values with spin–orbit coupling rest on a further run, with no atom moved. All the others leave it out. In our tests on four compounds of Pb, formation energies lay 0.12 eV per atom below measured enthalpies on average without the coupling, and 0.03 below with it.", "The hull is built from a list of measured and predicted phases of these elements, in the same method. Most of those were relaxed by a learned potential and then loosely by DFT, which in a few left the potential's cell as it was.", "In our tests the cohesive energies of 22 transition metals missed by 0.4 eV per atom on average, and a compound carries its elements' errors in proportion.", "Without spin–orbit coupling, which lowers free atoms of Tl, Pb, Bi and Po, the cohesive energy is too high.", "The states at the Fermi level are averaged over about 0.1 eV.", "A label such as Pt1 counts that element's sites, in the structure's order.", "The formation energy is relative to fcc Pt and rhombohedral Bi.", "Our list of phases has no other structure of this formula, so none was compared."], "values": {"formation_energy_eV_per_atom": 0.001, "energy_above_hull_meV_per_atom": 70, "cohesive_energy_eV_per_atom": 5.26, "band_gap_eV": 0.0, "states_at_fermi_level_per_eV_per_atom": 1.2, "unenhanced_sommerfeld_coefficient_mJ_per_K2_per_mol_of_atoms": 2.82, "density_g_per_cm3": 19.97, "volume_Å3_per_atom": 16.36, "magnetic_order": "none", "formation_energy_with_spin_orbit_eV_per_atom": 0.061, "band_gap_with_spin_orbit_eV": 0.0, "states_at_fermi_level_with_spin_orbit_per_eV_per_atom": 1.07, "dimensions_of_bonding": 3, "is_polar": false, "nearest_neighbours_Å": {"Pt–Bi": 2.85, "Pt–Pt": 2.85}, "neighbours": {"Pt1": "12 Pt at 2.85 Å [cuboctahedron]", "Pt2": "10 Pt at 2.85 Å and 2 Bi at 2.85 Å [cuboctahedron]", "Bi": "12 Pt at 2.85 Å [cuboctahedron]"}, "lowest_mixture_of_other_formulas": [{"formula": "Pt", "share_of_atoms": 0.75}, {"formula": "PtBi", "space_group": "P6_3/mmc", "share_of_atoms": 0.25, "formation_energy_eV_per_atom": -0.277, "structure_is_from": "the Materials Project"}], "energy_above_that_mixture_meV_per_atom": 70}, "structure": {"cell": {"a": 8.06}, "sites": [["Pt", "4a", 0, 0, 0], ["Pt", "24d", 0, 0.25, 0.25], ["Bi", "4b", 0.5, 0.5, 0.5]], "relaxed_in": "r²SCAN", "before_relaxation": {"source": "a calculated one from the Open Quantum Materials Database", "space_group": "Fm-3m", "cell": {"a": 8.122}, "sites": [["Pt", "4a", 0, 0, 0], ["Pt", "24d", 0, 0.25, 0.25], ["Bi", "4b", 0.5, 0.5, 0.5]]}}, "notes_on_the_results": {"notes": ["The relaxed crystal is itself among the listed phases, one built by analogy.", "No lower state came from starting with parallel or opposed spins."]}, "run_times": {"relaxation_and_ground_state": ["The learned potential PET-MAD, first guess at the structure, which DFT may not use (8 atoms): 12 s on 4 vCPUs (AMD EPYC).", "r²SCAN single point, 11 runs: from 5 s (8 atoms, 6×6×6 k-mesh, light settings) to 22 s (16 atoms, 108 k-points, spin-polarised, light settings) on 4 vCPUs (AMD EPYC), summing to 98 s.", "r²SCAN relaxation (8 atoms, 7×7×7 k-mesh, 5 steps): 9 s on 4 vCPUs (AMD EPYC).", "r²SCAN single point with band energies (8 atoms, 7×7×7 k-mesh, bands at 72 k-points): 8 s on 4 vCPUs (AMD EPYC).", "r²SCAN single point with density of states (8 atoms, 5×5×5 k-mesh, 10×10×10 k-mesh for the density of states): 7 s on 4 vCPUs (AMD EPYC).", "r²SCAN+SOC single point with density of states (8 atoms, 5×5×5 k-mesh, 10×10×10 k-mesh for the density of states): 10 s on 16 vCPUs (AMD EPYC).", "Together these used 12 vCPU-minutes."]}}